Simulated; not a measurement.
{"formula": "Sr2Ge", "space_group": "Pnma", "property": "spin–orbit splittings at the band edges", "method": {"name": "r²SCAN with spin–orbit coupling", "program": "dft", "known_error": "In our tests on 11 semiconductors with no atom heavier than tellurium, r²SCAN's split-off energies were typically 5% under the measured ones (in Carrier and Wei, arXiv:cond-mat/0403409), while its gaps are usually too narrow, and its spin splittings have had only one test against measurement (Sakano et al., arXiv:1205.3005)."}, "notes": ["The bands, and so the gap, were made self-consistent with spin–orbit coupling, with no atom moved.", "The crystal has an inversion, which with time reversal keeps every level twofold, so no band's spins are split."], "structure": {"cell": {"a": 8.158, "b": 5.163, "c": 9.598}, "sites": [["Sr", "4c", 0.0178, 0.25, 0.1733], ["Sr", "4c", 0.1503, 0.25, 0.5791], ["Ge", "4c", 0.2532, 0.25, 0.8992]], "relaxed_in": "r²SCAN", "starting_structure": "a measured one from the Crystallography Open Database"}, "values": {"r²SCAN_gap_without_the_coupling_eV": 0.67, "r²SCAN_gap_with_the_coupling_eV": 0.67, "valence_top_at": "Γ", "conduction_bottom_at": "Γ", "valence_spin_splitting_meV": 0, "valence_spin_splitting_coefficient_α_eV_Å": 0, "conduction_spin_splitting_meV": 0, "conduction_spin_splitting_coefficient_α_eV_Å": 0}, "ground_state": {"method": "r²SCAN", "program": "dft", "energy_above_hull_meV_per_atom": 0, "magnetic_order": "none"}, "notes_on_the_results": {"notes": ["Without the coupling, neither edge is a threefold level that lies clear of the other bands, so no split-off energy is given.", "The remaining notes are on the crystal's structure and ground state.", "At its size, the gap in r²SCAN is typically 20 to 40% too narrow, by our tests, and can be under half the real one."]}, "run_times": {"this_property": ["r²SCAN+SOC single point with band energies (12 atoms, 54 k-points, with a search for the band edges): 5.9 min on 16 vCPUs (AMD EPYC)."]}}